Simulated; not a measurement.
{"formula": "Sr3Y(BO3)3", "space_group": "R-3", "property": "electric field gradients and quadrupole couplings", "method": {"name": "r²SCAN", "program": "dft", "known_error": "In our tests on 74 crystals, 83 quadrupole couplings of various elements lay typically 10% from the measured ones, and within 25% four times in five, though small ones can be far off."}, "notes": ["The gradients are for atoms at rest. Vzz is the tensor's principal value of largest size. A coupling is the size of eQVzz/h, for the isotope's tabulated quadrupole moment Q (Stone, IAEA, INDC(NDS)-0833, 2021). A site's number counts its element's sites in the structure's order.", "The remaining notes are on the crystal's structure and ground state.", "The gap in r²SCAN is typically 20 to 30% too narrow, by our tests."], "structure": {"cell": {"a": 12.378, "c": 9.388}, "sites": [["Sr", "18f", 0.042, 0.4642, 0.3137], ["Y", "3a", 0, 0, 0], ["Y", "3b", 0, 0, 0.5], ["B", "18f", 0.0557, 0.2013, 0.2381], ["O", "18f", 0.0081, 0.7416, 0.8059], ["O", "18f", 0.0475, 0.8803, 0.1439], ["O", "18f", 0.059, 0.1765, 0.3817]], "relaxed_in": "r²SCAN", "starting_structure": "a calculated one from the Materials Project"}, "values": {"sites": {"Sr": {"Vzz_1e21_V_per_m2": 3.65, "asymmetry": 0.56, "isotope": "87Sr", "quadrupole_coupling_size_MHz": 26.9, "highest_NQR_line_MHz": 4.37}, "Y1": {"Vzz_1e21_V_per_m2": -1.7, "asymmetry": 0.0}, "Y2": {"Vzz_1e21_V_per_m2": 7.7, "asymmetry": 0.0}, "B": {"Vzz_1e21_V_per_m2": 2.7, "asymmetry": 0.17, "Vzz_axis": "at 90° to its shortest bond (to O)", "isotope": "11B", "quadrupole_coupling_size_MHz": 2.65, "highest_NQR_line_MHz": 1.33}, "O1": {"Vzz_1e21_V_per_m2": -6.19, "asymmetry": 0.41, "isotope": "17O", "quadrupole_coupling_size_MHz": 3.83, "highest_NQR_line_MHz": 1.11}, "O2": {"Vzz_1e21_V_per_m2": -5.61, "asymmetry": 0.8, "isotope": "17O", "quadrupole_coupling_size_MHz": 3.47, "highest_NQR_line_MHz": 0.95}, "O3": {"Vzz_1e21_V_per_m2": -5.59, "asymmetry": 0.66, "isotope": "17O", "quadrupole_coupling_size_MHz": 3.46, "highest_NQR_line_MHz": 0.969}}}, "ground_state": {"method": "r²SCAN", "program": "dft", "energy_above_hull_meV_per_atom": 7, "magnetic_order": "none"}, "notes_on_the_results": {"notes": ["By Löwdin's projections, B's p orbital along the axis of Vzz holds 0.55 electrons, and the two across it 0.65 each on average. These counts move charge from anions to cations, so they compare only between sites with like neighbours, and to about 0.03 electron. So small an imbalance says little about the gradient."]}, "run_times": {"this_property": ["r²SCAN single point with electric field gradients (32 atoms, 100 k-points): 11 s on 16 vCPUs (AMD EPYC).", "r²SCAN single point (32 atoms, 100 k-points): 14 s on 16 vCPUs (AMD EPYC).", "Together these used 6.7 vCPU-minutes."]}}